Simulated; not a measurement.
{"formula": "ZrRuRhSn", "space_group": "F-43m", "property": "magnetic ordering temperature, exchange couplings and magnons", "method": {"name": "r²SCAN linear response, with a classical Monte Carlo", "program": "The DFT code and UppASD 6.0.2"}, "notes": ["The spins are turned slightly, with all the electrons free to relax, and the energy is mapped on E = −Σ J e·e over pairs of unit vectors, so a positive J favours parallel spins.", "The Curie–Weiss temperature is much rougher than an ordering temperature, and can have the wrong sign where couplings compete.", "A coupling's neighbours are the number of such pairs that an atom of its first site has, on average.", "The values leave out spin–orbit coupling.", "The remaining notes are on the crystal's structure and ground state.", "The magnetic orders were compared without spin–orbit coupling, which is strong on Ru, and can change which is lowest.", "r²SCAN can give a metal moments that are too large, or that the real one lacks, and can choose the wrong order."], "caution": "Some of these results are doubtful; see the notes after them.", "structure": {"cell": {"a": 6.472}, "sites": [["Zr", "4a", 0, 0, 0], ["Ru", "4c", 0.25, 0.25, 0.25], ["Rh", "4d", 0.75, 0.75, 0.75], ["Sn", "4b", 0.5, 0.5, 0.5]], "relaxed_in": "r²SCAN", "starting_structure": "a calculated one from the Alexandria database"}, "values": {"curie_temperature_K": 287, "mean_field_temperature_K": 391, "curie_weiss_temperature_K": 387, "model_keeps_the_order": true, "magnon_bandwidth_meV": 796, "spin_wave_stiffness_meV_Å2": 1210, "exchange_stiffness_pJ_per_m": 7.1, "mean_spins_with_what_they_induce_μB": {"Ru": 0.51, "Rh": 0.48}, "chief_couplings": [{"pair": "Ru–Rh", "distance_Å": 3.24, "neighbours": 6, "J_meV": 17.3}, {"pair": "Ru–Rh", "distance_Å": 7.24, "neighbours": 24, "J_meV": -0.8}, {"pair": "Ru–Rh", "distance_Å": 9.71, "neighbours": 6, "J_meV": 2.1}, {"pair": "Ru–Rh", "distance_Å": 9.71, "neighbours": 24, "J_meV": 0.0}, {"pair": "Ru–Ru", "distance_Å": 4.58, "neighbours": 12, "J_meV": -3.5}, {"pair": "Ru–Ru", "distance_Å": 6.47, "neighbours": 6, "J_meV": 6.9}, {"pair": "Rh–Rh", "distance_Å": 4.58, "neighbours": 12, "J_meV": -2.4}, {"pair": "Rh–Rh", "distance_Å": 6.47, "neighbours": 6, "J_meV": 7.1}]}, "ground_state": {"method": "r²SCAN", "program": "dft", "energy_above_hull_meV_per_atom": 62, "magnetic_order": "ferromagnetic"}, "notes_on_the_results": {"notes": ["In this calculation it is a metal.", "All of one atom's couplings add up to: Ru +93.2, Rh +108 meV. The model fades them out between 12 and 24 Å, and each sum is of the faded ones, though the chief couplings are given whole.", "In the model this order is stable against every small turn, so no spiral, canting or other order lies lower.", "Moments this small change their size as they turn, which the model leaves out, so the temperatures may be wrong by a factor of two or more. Couplings that oppose this order cancel 42% of those that favour it. The Monte Carlo's figure is sensitive to errors in that share.", "The magnons are from linear spin-wave theory without anisotropy. The higher magnons would be broadened by the electrons' spin flips. The model holds these small moments at a fixed size, so its magnons may be far off.", "The response is on a k-mesh of 1,331 points, with a smearing of 0.1 eV.", "A metal's distant couplings converge slowly. In our test on 142 metals of up to 16 atoms, by the force theorem, a k-mesh 1.5 times as fine, with the couplings faded out by 36 Å, changed the mean-field temperature by a median 1%. It changed those stiffnesses and magnon speeds that we would give as values by a median 3%, and one in ten by over 14%, and it reversed the order's stability against small turns in 9 of the metals."]}, "run_times": {"this_property": ["r²SCAN single point (4 atoms, 6×6×6 k-mesh, spin-polarised, light settings): 6 s on 4 vCPUs (Intel Xeon).", "r²SCAN single point with exchange couplings (4 atoms, 11×11×11 k-mesh, spin-polarised): 9.1 min on 4 vCPUs (Intel Xeon).", "UppASD, classical Heisenberg Monte Carlo temperature scan with the model's ground state and spin waves (2 spins and 1,742 couplings per cell, supercells of some thousands of spins): 4.8 min on 4 vCPUs (Intel Xeon).", "Together these used 56 vCPU-minutes."]}}